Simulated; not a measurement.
{"film": "amorphous In–Ga oxide (In:Ga = 2:1)", "defect": "an oxygen vacancy", "series": "Oxygen vacancies in amorphous In–Ga oxide (In:Ga = 2:1), from site to site", "method": "Plane-wave PAW DFT in our DFT code, at the one k-point (¼, ¼, ¼) and at the film's own fixed lattice. r²SCAN found the structures, with the middle of a smooth cutoff at 330 eV in the searches and then at 540 eV. HSE06, DD-PBE0 and HISS are single points at those structures, at 510 eV. DD-PBE0 has 1/ε∞ = 0.259 of exact exchange, by the film's calculated ε∞, and HISS is a double range-separated hybrid. An even number of electrons was relaxed without spin, and then tested for a lower magnetic state in r²SCAN, but in the hybrids only at saddles with a narrow gap. \"HSE06, relaxed\" is no single point, but has each structure converged again in HSE06. At each charge DFT relaxed starting structures about the site, and for a full shell that stayed there a learned potential proposed more. The lowest form at the site was taken, which needn't be the lowest in the cell. Where hops were searched, it then settled, step by step, into any lower minimum that it reaches with its electrons kept, either over less than 0.2 eV or, if that minimum is no hop away, by a way no higher than its lowest hop. Values are for the settled form unless they say otherwise. A vacancy lies at that O site of the perfect film which is left over when all O are matched to those by the least movement, so it can move while trapped electrons stay on some of the same metals. An ionised one often settles at another site, and its main level then includes that move. Annealing, which wasn't done, would let an ionised one find lower sites and the glass close up further about it, and so raise its levels. A formation energy has the Fermi level at the conduction edge, counts O from ½O₂ and H from ½H₂ at rest, and has Kumagai and Oba's correction for a charge's images. A level (q/q′) is the Fermi level at which those charges tie. Levels are counted from the same method's conduction edge in the perfect cell, with its atoms at rest, so a negative one is in the gap and a positive one in the band. That edge is at Γ, from a 2×2×2 mesh. Electrons that spread over more than a quarter of the atoms are the band's, and give no value. Atoms' shares and charges, lengths and harmonic wavenumbers are r²SCAN's. A free energy adds the ideal gas and three modes for each atom that comes or goes, and no other change in the film's vibrations or edges. To see whether the glass itself had relaxed, each full shell's form was undone, with any missing O put back in the best of up to 25 holes. A form one hop away wasn't, and may include such a gain. It's the end of one of the lowest few hops, and others may end lower. In, Ga and Zn count as bonded to O within 2.65, 2.35 and 2.5 Å, and to H within 2.45, 2.2 and 2.25. A bond to O is broken or made if it passes that by 0.15 Å on both sides. Coordinates are in Å from the O, the vacant site, the H or the middle of two H.", "film's_making": "The film is modelled by 8 cubic, periodic and stoichiometric cells of 180 atoms, with no surface and no hydrogen of their own. A learned potential cooled each from a melt, at 10 K/ps from 1,900 to 700 K, at no pressure. r²SCAN relaxed the cells to zero pressure, though a cube keeps a shear stress of about 1 GPa, and aged them: it put a vacancy (neutral, and +2) or a proton at each O, or a hydride beside each metal atom, relaxed, undid that and relaxed again, and kept any form that was over 0.04 eV lower with no O–O or metal–metal bond. A wider search can still find lower ones. A sputtered or ALD film isn't made so, and its structure may differ.", "known_errors": "At 34 sites r²SCAN's search was repeated with twice the effort and another seed. Of their 60 forms, 49 kept their energy within 0.05 eV. Seven came out lower, by up to 0.4 eV (about 30% of r²SCAN's gap), and four higher, by up to 0.75. Forms in five compositions were relaxed again in cells eight times as large, in r²SCAN at the lower cutoff and with no new search. Some bare vacancies then gave their electrons to the band, and fell by 0.4 to 1.5 eV (30% of r²SCAN's gap or more), so the small cell can hold forms that a film wouldn't. They were all three neutral ones whose filled level lay within 0.3 eV of the conduction edge, three of 13 from there to 0.7, and seven of nine at +1 within 0.6, but none of 13 deeper forms. With electrons kept at the defect, 39 levels moved by 0.05 eV (root mean square; 4% of that gap), and 81 formation energies by 0.06, but 20 others, in which more than five atoms move over 0.5 Å, by 0.18 (15%). At the same structures, 16 r²SCAN levels differed in VASP by 0.04 eV, and 40 formation energies by 0.07 (root mean squares; 3 and 5% of the gap). From each method's conduction edge, 29 levels lay on average 0.57 eV higher in r²SCAN than in the RPA with G₀W₀'s edge, and 0.40 higher in HSE06 (19 and 14% of G₀W₀'s gap). DD-PBE0's and HISS's differed from the RPA's by 2 and 5% of it (root mean squares), though their gaps are 17% wider. Where the ionised vacancy barely stays at its site, how far it settles depends on the search. ", "lab_check": "We found no measured thermodynamic level or formation energy of this defect in an amorphous film, so those and their trends with composition are unchecked. In crystalline ZnO, each method makes the vacancy deep, with no stable +1 charge, as is observed. Its filled level's depth there was 32% (1.0 eV) less than its absorption peak's energy in HSE06, which misses our bar of 0.8 eV, and 9 to 11% less in DD-PBE0 and HISS. With no bar set, 53 neutral vacancies' filled levels in amorphous InGaZnO₄ were compared with the mean optical depths of states in two sorts of transistor, which were put down to vacancies only by comparison with DFT. On average HSE06's were 17 and 31% too shallow, DD-PBE0's 36 and 13% too deep, and HISS's within 15%. HSE06's gap of amorphous InGaZnO₄ is 21% under measured ones, and DD-PBE0's and HISS's are 8 to 9% over.", "cell": {"atoms": "In48 Ga24 O108", "side_Å": 13.15, "film's_density_g/cm³": 6.44}, "site": "cell 2, site 101 (In2Ga), an O that was chosen at random, apart from its cell's others", "that_O_in_the_perfect_film": {"its_metals_(and_how_many_O_each_has)": "Ga at 1.83 Å (4 O), In at 2.03 Å (5 O), In at 2.11 Å (6 O)", "Bader_charge_e": -1.29, "electron's_potential_energy_over_the_mean_at_O_eV": 0.32, "atoms_within_3.5_Å_xyz": "O 0.00 0.00 0.00; Ga -1.37 0.10 -1.21; In 1.31 -1.54 -0.14; In -1.08 1.09 1.45; O -2.10 1.65 -0.38; O 0.35 -2.04 -2.01; O -2.56 -0.44 1.28; O -0.79 0.89 -2.76; O 2.72 -0.89 1.27; O 0.24 2.82 1.52; O 2.29 0.23 -2.26; O -2.43 -1.29 -1.73; O 2.69 1.84 0.30; Ga 2.33 1.92 -1.51; O -0.24 0.65 3.30; O 0.52 -3.41 0.57"}, "cell's_gap_eV": {"r²SCAN": 1.54, "HSE06": 2.53, "DD-PBE0": 3.31, "HISS": 3.49, "HSE06, relaxed": 2.58}, "calculated_static_permittivity_in_the_correction": 14.8, "charges": [{"charge": "+2", "starting_structures": "29, of which 3 went to another place or bonding", "has_settled_at_another_O_site": {"its_metals_(and_how_many_O_each_has)": "Ga at 1.84 Å (4 O), Ga at 1.97 Å (5 O), In at 2.31 Å (6 O), In at 2.59 Å (6 O)", "Bader_charge_e": -1.34, "electron's_potential_energy_over_the_mean_at_O_eV": 0.48}, "from_the_chosen_site_Å": 3.01, "film's_change": {"furthest_move": "O by 3.07 Å", "move_over_0.5_Å": "1 O and 1 Ga", "bonds_broken": "2 In–O and 2 Ga–O", "bonds_made": "4 In–O and 1 Ga–O"}, "atoms_within_3.5_Å_xyz": "Ga -0.83 1.09 -1.76; O 0.85 0.47 -2.02; O -2.08 -0.27 -1.50; O 1.60 1.95 0.73; In 2.02 -1.13 -1.25; In -0.43 2.27 1.37; Ga -0.99 -1.10 2.27; O -0.70 2.56 -0.69; O -1.29 0.74 2.40; O -1.64 -2.20 1.04; O 0.40 -2.34 -1.82; O 0.74 -0.91 2.83; O 3.03 -0.77 0.58; O 1.16 -3.01 0.74; Ga 3.03 0.96 1.28; Ga -0.41 -3.40 -0.26", "formation_energy_eV": {"r²SCAN": 1.88, "HSE06": 1.91, "DD-PBE0": 2.6, "HISS": 2.83, "HSE06, relaxed": 1.99}, "of_which_the_images'_correction_in_r²SCAN_eV": 0.38, "formation_energy_at_the_chosen_site,_before_it_settles_eV": {"r²SCAN": 3.07, "HSE06": 3.1, "DD-PBE0": 3.8, "HISS": 4.07, "HSE06, relaxed": 3.15}}, {"charge": "+1", "starting_structures": "7, of which 7 gave electrons to the conduction band", "no_form": "r²SCAN found none here, and the hybrids weren't tried."}, {"charge": "0", "starting_structures": "28, of which 2 gave electrons to the conduction band", "trapped_electrons": {"of_the_highest_filled_level": "In with 4 O has 19% (and gains 0.58 e), In with 4 O has 18% (and gains 0.56 e)", "closest_of_those_metals": "In–In at 2.90 Å, against 3.89 in the perfect film"}, "film's_change": {"furthest_move": "O by 0.79 Å", "move_over_0.5_Å": "1 O and 1 In", "bonds_broken": "1 In–O and 1 Ga–O", "bonds_made": "1 In–O and 1 Ga–O"}, "atoms_within_3.5_Å_xyz": "In -0.48 0.63 1.28; In 1.14 -1.41 0.00; Ga -1.33 -0.02 -1.40; O -1.64 1.45 -0.31; O -0.06 -1.38 -1.89; O -2.37 -0.45 1.34; O -0.89 1.03 -2.83; O 0.39 2.80 1.42; O 2.80 -0.94 1.27; O 2.29 0.27 -2.29; O 2.72 1.81 0.25; O -2.68 -1.20 -1.69; O -0.17 0.75 3.32; Ga 2.38 1.97 -1.56; O 0.48 -3.39 0.56", "trapped_electrons'_Kohn–Sham_level_eV": {"r²SCAN": -0.46, "HSE06": -0.99, "DD-PBE0": -1.71, "HISS": -1.51, "HSE06, relaxed": -1.07}, "formation_energy_eV": {"r²SCAN": 3.7, "HSE06": 3.48, "DD-PBE0": 3.51, "HISS": 3.91, "HSE06, relaxed": 3.45}}], "level_(+2/0)_from_the_conduction_edge_eV": {"r²SCAN": 0.91, "HSE06": 0.78, "DD-PBE0": 0.46, "HISS": 0.54, "HSE06, relaxed": 0.73}, "stable_charge_at_the_conduction_edge,_before_any_hop": {"r²SCAN": "+2", "HSE06": "+2", "DD-PBE0": "+2", "HISS": "+2", "HSE06, relaxed": "+2"}, "those_methods_agree_on_it": true, "levels_with_every_charge_at_the_chosen_site_eV": {"(+2/0)": {"r²SCAN": 0.32, "HSE06": 0.19, "DD-PBE0": -0.14, "HISS": -0.08, "HSE06, relaxed": 0.15}}, "note_on_the_runs": "A run of rough relaxations has up to four, with the time of all and the steps of the longest.", "run_times": ["rough r²SCAN relaxations of a search, in our DFT code, 17 runs (179 to 180 atoms): 46 to 427 s each on 8 vCPUs (AMD EPYC).", "relaxations with a learned potential, and not DFT, 2 runs (179 atoms): 6 to 8 s each on one shared H100.", "rough r²SCAN relaxations of a search, in our DFT code, 11 runs (179 to 180 atoms): 136 to 717 s each on 4 vCPUs (AMD EPYC, Intel Xeon).", "r²SCAN relaxation and single point, in our DFT code, 6 runs (179 to 180 atoms): 210 to 733 s each on 8 vCPUs (AMD EPYC, Intel Xeon).", "single points in HSE06, DD-PBE0, HISS, with the search for lower states, in our DFT code, 3 runs (179 atoms): 42 to 56 s each on one H100.", "HSE06 relaxation and single point, in our DFT code, 3 runs (179 atoms): 28 to 31 s each on one H100.", "the molecule O₂ in each method, in our DFT code (2 atoms): 82 s on one H200.", "r²SCAN force constants by finite differences, in our DFT code (180 atoms): 337 s on 8 vCPUs (Intel Xeon).", "single points in HSE06, DD-PBE0, HISS, with the search for lower states, in our DFT code (180 atoms): 37 s on one H200.", "HSE06 relaxation and single point, in our DFT code (180 atoms): 24 s on one H200.", "single points in r²SCAN, HSE06, DD-PBE0, HISS, with the search for lower states, in our DFT code (180 atoms): 130 s on one H200.", "single points in HSE06, with the search for lower states, in our DFT code (180 atoms): 37 s on one H200."]}